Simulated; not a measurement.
{"formula": "C6H10CoN2O8", "space_group": "C2/c", "property": "magnetic ground state among collinear orders", "method": {"name": "r²SCAN+U+rVV10 (U = 2.3 eV on Co)", "program": "dft", "known_error": "On oxides and halides with a U in our tests, it told rightly whether a magnet has a net moment or is an antiferromagnet in 158 of 184, missed measured ordered moments by 0.3 μB on average, and gave an order to 10 of 11 that really have none. Its competing phases and elements may have used any of our builds. Put on one zero, their energies agreed within 0.13 meV per atom in nine of ten, but about one magnetic run in fifty ended in another state."}, "notes": ["The moments are spins alone, and a site's is that within a sphere whose radius is about 0.4 of its atom's shortest bond.", "In our tests on oxides, the gap in r²SCAN with a U missed measured ones by 0.5 eV on average, and was about as often too wide as too narrow."], "caution": "Some of these results are doubtful; see the notes after them.", "values": {"magnetic_order": "antiferromagnetic", "kind_of_order_is_decided_in_this_method": false, "net_moment_μB_per_formula_unit": 0.0, "site_moments_μB": {"Co": [2.62, -2.62]}, "list_of_orders": [{"order": "spins opposed in all of the Co–Co pairs at 6.86 Å, none at 6.89 Å and all at 7.21 Å", "energy_meV_per_magnetic_atom": -0.4}, {"order": "spins opposed in all of the Co–Co pairs at 6.86 Å, half at 6.89 Å and half at 7.21 Å", "energy_meV_per_magnetic_atom": -0.4}, {"order": "the ground state's order (spins opposed in all of the Co–Co pairs at 6.86 Å, all at 6.89 Å and none at 7.21 Å)", "energy_meV_per_magnetic_atom": -0.3}, {"order": "spins opposed in half of the Co–Co pairs at 6.86 Å, half at 6.89 Å and all at 7.21 Å", "energy_meV_per_magnetic_atom": -0.2}, {"order": "parallel spins", "energy_meV_per_magnetic_atom": 0}]}, "structure": {"cell": {"a": 12.455, "b": 7.252, "c": 11.706, "beta": 110.86}, "sites": [["N", "8f", 0.0905, 0.2047, 0.8584], ["H", "8f", 0.0905, 0.0801, 0.3435], ["H", "8f", 0.1087, 0.2359, 0.1229], ["H", "8f", 0.1799, 0.2993, 0.5812], ["H", "8f", 0.1842, 0.0933, 0.6274], ["H", "8f", 0.2337, 0.2152, 0.2192], ["Co", "4c", 0.25, 0.25, 0], ["C", "8f", 0.042, 0.3641, 0.8084], ["C", "8f", 0.0488, 0.047, 0.8027], ["C", "8f", 0.0795, 0.4722, 0.3931], ["O", "8f", 0.014, 0.3395, 0.3791], ["O", "8f", 0.1764, 0.4896, 0.4798], ["O", "8f", 0.1829, 0.1775, 0.1346], ["O", "8f", 0.1808, 0.2216, 0.6499]], "relaxed_in": "r²SCAN+U+rVV10 (U = 2.3 eV on Co)", "starting_structure": "a measured one from the Crystallography Open Database"}, "ground_state": {"method": "r²SCAN+U+rVV10", "program": "dft", "energy_above_hull_meV_per_atom": 141}, "notes_on_the_results": {"notes": ["By their coarse meshes of k-points, the list's energies can be several meV off.", "The lowest orders that were compared lie within 1 meV per magnetic atom of each other, so in this method the crystal would order only below about 10 K, if at all, unless other pairs of spins couple more strongly.", "The magnetic order is undecided, since the lowest states are too close to rank with confidence. One of them has a net moment of 3.0 μB per formula unit, and the values are for another. Spins are opposed in all of the Co–Co pairs at 6.86 Å and in all at 6.89 Å. The spins form alternating (001) layers, 5.5 Å apart. With its spins parallel, the net moment is 3.00 μB per formula unit, which counts the spin outside the spheres too.", "This is the lowest state found from nine collinear starts. The list's distances and energies, per Co, are from rougher runs with fewer k-points, on the structure relaxed from parallel spins. With the full k-points, and relaxed only where that promised a gain, this state lies 0.3 meV per Co below parallel spins. Relaxing this order promised next to no gain, so its structure is the one to which the parallel start relaxed. The order that is lowest in the list has no final run to set against this one, so the pattern of the opposed spins is in doubt. The gap depends on the order: in r²SCAN+U+rVV10 and on the same k-points, another state, with a net moment of 3.0 μB per formula unit, has a gap that is 0.11 eV narrower. The list leaves out further states, from −0.1 up.", "The electrons with a U may settle in several states, and this is the lowest that a search found in this cell."]}}